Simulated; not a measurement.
{"formula": "C13H10BrNO2", "space_group": "P-1", "property": "band gap", "method": {"name": "HSE06, without phonons or spin–orbit coupling, but for the values that name the coupling", "program": "dft", "known_error": ""}, "notes": ["Coordinates of k are in the reciprocal axes of the conventional cell."], "structure": {"cell": {"a": 3.767, "b": 11.147, "c": 13.233, "alpha": 90.78, "beta": 90.58, "gamma": 98.86}, "sites": [["C", "2i", 0.0168, 0.0137, 0.2119], ["C", "2i", 0.0422, 0.4724, 0.7901], ["C", "2i", 0.0587, 0.9212, 0.28], ["C", "2i", 0.0788, 0.2017, 0.7465], ["C", "2i", 0.1126, 0.4183, 0.698], ["C", "2i", 0.1064, 0.5977, 0.7992], ["C", "2i", 0.1586, 0.0111, 0.8795], ["C", "2i", 0.2377, 0.4921, 0.6172], ["C", "2i", 0.2392, 0.6724, 0.721], ["C", "2i", 0.246, 0.9544, 0.3755], ["C", "2i", 0.2603, 0.2245, 0.8399], ["C", "2i", 0.299, 0.1312, 0.9044], ["C", "2i", 0.3006, 0.6174, 0.6291], ["H", "2i", 0.0493, 0.7366, 0.3888], ["H", "2i", 0.0676, 0.5817, 0.1472], ["H", "2i", 0.127, 0.1061, 0.2329], ["H", "2i", 0.1874, 0.9384, 0.9307], ["H", "2i", 0.2844, 0.4497, 0.5454], ["H", "2i", 0.2924, 0.77, 0.7303], ["H", "2i", 0.3782, 0.3164, 0.8603], ["H", "2i", 0.4436, 0.1527, 0.9752], ["H", "2i", 0.504, 0.0849, 0.4549], ["H", "2i", 0.4026, 0.6741, 0.5666], ["O", "2i", 0.2826, 0.8798, 0.443], ["O", "2i", 0.3763, 0.0704, 0.3873], ["N", "2i", 0.043, 0.293, 0.6809], ["Br", "2i", 0.0085, 0.3309, 0.0763]], "relaxed_in": "r²SCAN+rVV10", "starting_structure": "a measured one from the Crystallography Open Database"}, "values": {"band_gap_eV": 2.95, "gap_type": "indirect", "valence_top_at": "zone-boundary point k = (0, 0.5, −0.5)", "conduction_bottom_at": "zone-boundary point k = (−0.5, 0.5, 0.5)", "least_direct_gap_eV": 3.01, "least_direct_gap_at": "zone-boundary point k = (0, 0.5, 0)", "band_gap_with_spin_orbit_eV": 2.95}, "ground_state": {"method": "r²SCAN+rVV10", "program": "dft", "energy_above_hull_meV_per_atom": 234, "band_gap_eV": 2.29, "magnetic_order": "none"}, "notes_on_the_results": {"notes": ["Spin–orbit coupling doesn't change the gap in r²SCAN on this structure, and so is taken not to change HSE06's."]}, "run_times": {"this_property": ["HSE06 single point with band energies (54 atoms, 20 k-points, bands at 5 k-points): 47 s on 32 vCPUs (Intel Xeon).", "r²SCAN single point, 2 runs (54 atoms): 15 s (20 k-points) and 26 s (80 k-points) on 16 vCPUs (Intel Xeon).", "r²SCAN single point with band energies, 2 runs (54 atoms, 20 k-points): 29 s (bands at 86 k-points) and 32 s (bands at 66 k-points) on 16 vCPUs (Intel Xeon).", "r²SCAN+SOC single point with band energies (54 atoms, 20 k-points, with a search for the band edges over many further k-points): 33 s on 16 vCPUs (Intel Xeon).", "Together these used 61 vCPU-minutes.", "Of these, the runs added for a study of the band edges with spin–orbit coupling (methods run: r²SCAN, r²SCAN+SOC) used 36 vCPU-minutes.", "A calculation may also rest on runs that weren't added for it."]}}